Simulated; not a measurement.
{"formula": "Ba2NdRuO6", "space_group": "C2/m", "property": "effective masses", "method": {"name": "r²SCAN without spin–orbit coupling or phonons, as the bare bands' conductivity masses, averaged over each edge's carriers at 300 K", "program": "Our DFT code and BoltzTraP2 26.3.1", "known_error": "We have no test on magnets or on bands as narrow as its holes', whose masses depend strongly on the functional, and whose real carriers often hop as small polarons."}, "notes": ["A carrier's mass is the harmonic mean over directions.", "The distance to the next band is the least at one k-point, among the states within 0.1 eV of the edge.", "The masses are averaged over magnetic domains.", "Real 4f levels, which are left out, can lie within the gap, and then take the place of a band edge.", "The moments are held in their order, which a real crystal may have lost at 300 K. Another order, even of nearly the same energy, can halve or double a heavy mass.", "The remaining notes are on the crystal's structure and ground state.", "Nd is calculated as trivalent, with its 4f electrons held in the core, so their moment and levels are left out. Its PAW file is pslibrary's, regenerated with an added f projector that was set by agreement with VASP.", "r²SCAN can choose the wrong magnetic order, or give one to a crystal that really has none."], "caution": "Some of these results are doubtful; see the notes after them.", "structure": {"cell": {"a": 10.4, "b": 5.999, "c": 6.043, "beta": 125.31}, "sites": [["Ba", "4i", 0.2487, 0, 0.7468], ["Nd", "2a", 0, 0, 0], ["Ru", "2d", 0, 0.5, 0.5], ["O", "4i", 0.2716, 0, 0.228], ["O", "8j", 0.0227, 0.2699, 0.2951]], "relaxed_in": "r²SCAN", "starting_structure": "a calculated one from the Materials Project"}, "values": {"electron_mass_mₑ": 0.88, "electron_masses_by_direction_mₑ": {"normal to the bc plane": 0.59, "along c": 1.1, "along b": 1.2}, "electron_density_of_states_mass_mₑ": 1.6, "effective_density_of_conduction_states_at_300_K_per_cm3": 4.9e+19, "distance_to_the_next_conduction_band_of_its_spin_eV": 0.45, "hole_mass_mₑ": 3.5, "hole_masses_by_direction_mₑ": {"normal to the bc plane": 2.3, "along c": 4.6, "along b": 4.6}, "hole_density_of_states_mass_mₑ": 4.4, "effective_density_of_valence_states_at_300_K_per_cm3": 2.3e+20, "distance_to_the_next_valence_band_of_its_spin_eV": 0.2}, "ground_state": {"method": "r²SCAN", "program": "our DFT code", "energy_above_hull_meV_per_atom": 0, "magnetic_order_without_4f_moments": "antiferromagnetic"}, "notes_on_the_results": {"notes": ["The gap of these bands, 1.07 eV, is well under HSE06's, 2.33, so their edges may be other states than the real ones, or have other shapes.", "The magnetic cell is twice as large as the crystal's primitive cell. That folds the bands, so the next band can be the same one, brought from another wavevector.", "The remaining notes are on the crystal's structure and ground state.", "Without a U, the gap in r²SCAN of a compound with moments on an open d shell can be several times too narrow.", "The ground state leaves out spin–orbit coupling, which is strong on Ru, and can change or remove the moments, and with them the order and any gap."]}, "run_times": {"this_property": ["Our DFT code, r²SCAN single point with band energies, 5 runs (20 atoms, 120 k-points, spin-polarised): from 29 s (bands at 98 k-points) to 60 s (bands at 320 k-points) on 16 vCPUs (AMD EPYC), summing to 4.0 min.", "BoltzTraP2, band interpolation and Boltzmann transport (20 atoms, 10 bands, 615 irreducible k-points): 8 s on 4 vCPUs (Intel Xeon).", "Together these used 64 vCPU-minutes."]}}